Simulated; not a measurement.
{"formula": "BeF2", "space_group": "P3_121", "property": "electric field gradients and quadrupole couplings", "method": {"name": "r²SCAN", "program": "dft", "known_error": "In our tests on 74 crystals, 83 quadrupole couplings of various elements lay typically 10% from the measured ones, and within 25% four times in five, though small ones can be far off."}, "notes": ["The gradients are for atoms at rest. Vzz is the tensor's principal value of largest size. A coupling is the size of eQVzz/h, for the isotope's tabulated quadrupole moment Q (Stone, IAEA, INDC(NDS)-0833, 2021).", "The remaining notes are on the crystal's structure and ground state.", "The gap of a halide in r²SCAN is typically 25 to 35% too narrow, by our tests."], "structure": {"cell": {"a": 4.68, "c": 5.139}, "sites": [["Be", "3a", 0.4631, 0, "1/3"], ["F", "6c", 0.1339, 0.7213, 0.4441]], "relaxed_in": "r²SCAN", "starting_structure": "a measured one from the Crystallography Open Database"}, "values": {"sites": {"Be": {"Vzz_1e21_V_per_m2": 0.036, "asymmetry": 0.64, "Vzz_axis": "at right angles to c", "isotope": "9Be", "quadrupole_coupling_size_MHz": 0.046, "highest_NQR_line_MHz": 0.025}, "F": {"Vzz_1e21_V_per_m2": 10.0, "asymmetry": 0.23}}}, "ground_state": {"method": "r²SCAN", "program": "dft", "energy_above_hull_meV_per_atom": 0, "magnetic_order": "none"}, "run_times": {"this_property": ["r²SCAN single point with electric field gradients (9 atoms, 486 k-points): 5 s on 4 vCPUs (AMD EPYC)."]}}